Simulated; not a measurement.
{"formula": "Y2Co5Ga2", "space_group": "R-3m", "property": "Bader charges", "method": {"name": "r²SCAN, with Bader's analysis of the density", "program": "our DFT code", "known_error": "In our tests on over 100 crystals, our DFT code's and VASP's mean charges of an element differed by 0.01 e in the median, and by about 0.3 e at most, in perchlorates, where our DFT code's match a calculation with all the electrons."}, "notes": ["Sites are numbered by element in the order of the structure's list, and are given only where an element's atoms differ by 0.05 e or more.", "A Bader charge is not an oxidation state: in a salt it's usually smaller, and in an alloy it also counts how the atoms share the space.", "Our own script averages the atoms' charges, and gives any maximum of the density on a bond between two like atoms of a non-metal or metalloid to those atoms.", "Electrons between the atoms, as in an electride, count as an atom's unless the density has a maximum there.", "The remaining notes are on the crystal's structure and ground state.", "r²SCAN puts the magnetic metals Cr, Fe and Co too low in energy beside many of their compounds, so one that has been made can seem unstable, most of all where that element is among its competing phases.", "r²SCAN can give a metal moments that are too large, or that the real one lacks, and can choose the wrong order."], "structure": {"cell": {"a": 5.169, "c": 35.074}, "sites": [["Y", "6c", 0, 0, 0.3524], ["Y", "6c", 0, 0, 0.4509], ["Co", "3a", 0, 0, 0], ["Co", "9d", 0.5, 0, 0.5], ["Co", "18h", 0.1658, 0.8342, 0.9447], ["Ga", "6c", 0, 0, 0.1116], ["Ga", "6c", 0, 0, 0.2229]], "relaxed_in": "r²SCAN", "starting_structure": "a guess, made by putting other elements into another crystal's structure, and relaxing or resizing it with learned potentials"}, "values": {"mean_charges_e": {"Y": 1.58, "Co": -0.56, "Ga": -0.2}, "charges_of_unlike_sites_e": {"Y1": 1.53, "Y2": 1.64, "Co1": -0.55, "Co2": -0.51, "Co3": -0.58}, "mean_basin_volumes_Å3": {"Y": 14.8, "Co": 15.2, "Ga": 14.8}}, "ground_state": {"method": "r²SCAN", "program": "our DFT code", "energy_above_hull_meV_per_atom": 83, "magnetic_order": "ferrimagnetic"}, "run_times": {"this_property": ["Our DFT code, r²SCAN single point with Bader charges (18 atoms, 432 k-points, spin-polarised): 81 s on 16 vCPUs (AMD EPYC)."]}}